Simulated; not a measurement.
{"formula": "CsKNp2O7", "space_group": "P4/mmm", "property": "relaxed structure and formation energy", "method": {"name": "r²SCAN+U (U = 1 eV on Np)", "program": "dft", "known_error": "On 18 oxides and halides of Np and Pu in our tests, each left out of the fit of its elements' energies, it missed measured formation enthalpies by 0.04 eV per atom on average, but, partly against estimated enthalpies, it put some halides 0.05 to 0.27 too low."}, "notes": ["A learned potential took the relaxation's first steps, and DFT finished it. No distortion of lower symmetry was looked for, except any that an order of spins or orbitals brings, so the crystal may be unstable against one.", "The values with spin–orbit coupling rest on a further run, with no atom moved and the spins started along c. All the others leave it out.", "The hull is built from a list of measured and predicted phases of these elements, in the same method. Most of those were relaxed by a learned potential and then loosely by DFT, which in a few left the potential's cell as it was.", "The energies of the metals with a U, and of O₂, F₂ and Cl₂, each have a shift that is fitted to measured formation enthalpies.", "A label such as O1 counts that element's sites, in the structure's order.", "The formation energy is relative to bcc Cs, bcc K, Np's fitted energy and O₂'s fitted energy.", "Our list of phases has no other structure of this formula, so none was compared.", "The moments on neptunium are the spins alone, without the orbital moment, which opposes the spin and is usually as large or larger. The real moments on neptunium, and their order, may be quite different, or they may vanish.", "Neptunium has no stable isotope, so this crystal is radioactive.", "Its gap is called direct or indirect in the zone of the magnetic cell, which is twice as large as the crystal's primitive cell and folds its bands.", "The formation energy isn't corrected for spin–orbit coupling.", "In our tests on NpO₂ and PuO₂, the gap in r²SCAN+U was 0.9 to 1.4 eV too narrow (against the measured gaps in McCleskey et al., J. Appl. Phys. 113, 013515, 2013).", "With spin–orbit coupling a gap in r²SCAN+U is usually too narrow, so it needn't be nearer the real one than the gap without.", "r²SCAN+U can choose the wrong magnetic order, or give one to a crystal that really has none."], "caution": "Some of these results are doubtful; see the notes after them.", "structure": {"cell": {"a": 4.229, "c": 10.778}, "sites": [["Cs", "1a", 0, 0, 0], ["K", "1b", 0, 0, 0.5], ["Np", "2h", 0.5, 0.5, 0.305], ["O", "1d", 0.5, 0.5, 0.5], ["O", "2h", 0.5, 0.5, 0.1329], ["O", "4i", 0, 0.5, 0.3149]], "relaxed_in": "r²SCAN+U (U = 1 eV on Np)", "before_relaxation": {"source": "a calculated one from the Alexandria database", "space_group": "P4/mmm", "cell": {"a": 4.253, "c": 11.022}, "sites": [["Cs", "1a", 0, 0, 0], ["K", "1b", 0, 0, 0.5], ["Np", "2h", 0.5, 0.5, 0.307], ["O", "1d", 0.5, 0.5, 0.5], ["O", "2h", 0.5, 0.5, 0.1362], ["O", "4i", 0, 0.5, 0.316]]}}, "values": {"formation_energy_eV_per_atom": -2.76, "energy_above_hull_meV_per_atom": 35, "band_gap_eV": 2.05, "gap_is_direct": true, "least_direct_gap_eV": 2.05, "density_g_per_cm3": 6.53, "volume_Å3_per_atom": 17.52, "magnetic_order": "antiferromagnetic", "kind_of_order_is_decided_in_this_method": true, "net_moment_μB_per_formula_unit": 0.0, "band_gap_with_spin_orbit_eV": 1.3, "dimensions_of_bonding": 3, "is_polar": false, "nearest_neighbours_Å": {"Np–O": 1.85, "K–O": 2.91, "Cs–O": 3.32}, "neighbours": {"Cs": "8 O at 3.32 Å [distorted CsO₈ cube; 8 more O at 4.00 Å]", "K": "12 O (8 at 2.91 and 4 at 2.99 Å) [KO₁₂ cuboctahedron]", "Np": "6 O (1 at 1.85, 1 at 2.10 and 4 at 2.12 Å) [NpO₆ octahedron, uneven bonds]", "O1": "2 Np at 2.10 Å (180° apart) and 4 K at 2.99 Å", "O2": "1 Np at 1.85 Å and 4 Cs at 3.32 Å", "O3": "2 Np at 2.12 Å (174° apart) and 2 K at 2.91 Å"}, "shortest_distances_of_other_pairs_Å": {"K–Np": 3.66}, "lowest_mixture_of_other_formulas": [{"formula": "Cs2Np2O7", "space_group": "C2/m", "share_of_atoms": 0.5, "formation_energy_eV_per_atom": -2.774, "structure_is_by_analogy": true}, {"formula": "K2Np2O7", "space_group": "Imma", "share_of_atoms": 0.5, "formation_energy_eV_per_atom": -2.816, "structure_is_from": "Alexandria"}], "energy_above_that_mixture_meV_per_atom": 35}, "notes_on_the_results": {"notes": ["Through its 6 O, Np shares corners with 5 Np (Np–O–Np 174 to 180°). That count leaves out Cs and K.", "Occupations of the f shells' natural orbitals, out of 1 for each spin, with U = 1 eV on Np: Np, majority 1.00, 0.47, 0.31 × 2, 0.15 × 2, 0.12 and minority 0.34, 0.22 × 2, 0.14 × 2, 0.11, 0.00. These 5f orbitals are found without spin–orbit coupling, which would mix them, so the real states are combinations of them.", "The electrons with a U may settle in several states, and this is the lowest that a search found in this cell."]}, "run_times": {"relaxation_and_ground_state": ["The learned potential PET-OMat, first guess at the structure, which DFT may not use (11 atoms): 10 s on 4 vCPUs (AMD EPYC).", "r²SCAN+U single point, 18 runs: from 12 s (11 atoms, 64 k-points, light settings) to 61 s (11 atoms, 196 k-points, spin-polarised) on 4 vCPUs (Intel Xeon), summing to 11 min.", "r²SCAN+U single point, 2 runs (spin-polarised): 35 s (11 atoms, 64 k-points) and 40 s (22 atoms, 100 k-points) on 16 vCPUs (Intel Xeon).", "r²SCAN+U search for the lowest filling of the orbitals, 2 runs (spin-polarised, light settings): 17 s (22 atoms, 8 k-points) and 69 s (11 atoms, 16 k-points) on 4 vCPUs (Intel Xeon).", "r²SCAN+U relaxation (11 atoms, 64 k-points, spin-polarised, 6 steps): 80 s on 4 vCPUs (Intel Xeon).", "r²SCAN+U single point with band energies, 2 runs (22 atoms, 100 k-points, spin-polarised): 41 s (bands at 6 k-points) and 59 s (bands at 24 k-points) on 16 vCPUs (Intel Xeon).", "r²SCAN+U single point with band energies (22 atoms, 16 k-points, bands at 10 k-points, spin-polarised): 77 s on 4 vCPUs (Intel Xeon).", "r²SCAN+U+SOC single point with band energies, 2 runs (22 atoms, 16 k-points): 2.8 min (bands at 10 k-points) and 8.2 min (with a search for the band edges over many further k-points) on 16 vCPUs (Intel Xeon).", "Together these used 4.7 vCPU-hours."]}}